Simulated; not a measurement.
{"formula": "Sc2Hf2Rh3", "space_group": "R-3m", "property": "relaxed structure and formation energy", "method": {"name": "r²SCAN", "program": "dft", "known_error": "On alloys and other crystals with few anions or none in our tests, it missed measured formation enthalpies by 0.05 eV per atom and volumes by 1.5% on average. Its competing phases and elements may have used any of our builds. Put on one zero, their energies agreed within 0.13 meV per atom in nine of ten, but about one magnetic run in fifty ended in another state."}, "notes": ["A learned potential took the relaxation's first steps, and DFT finished it. No distortion of lower symmetry was looked for, except any that an order of spins or orbitals brings, so the crystal may be unstable against one.", "The values with spin–orbit coupling rest on a further run, with no atom moved. All the others leave it out.", "The hull is built from a list of measured and predicted phases of these elements, in the same method. Most of those were relaxed by a learned potential and then loosely by DFT, which in a few left the potential's cell as it was.", "In our tests the cohesive energies of 22 transition metals missed by 0.4 eV per atom on average, and a compound carries its elements' errors in proportion.", "The states at the Fermi level are averaged over about 0.1 eV.", "A label such as Rh1 counts that element's sites, in the structure's order.", "The formation energy is relative to hcp Sc (ferromagnetic in r²SCAN, unlike the real metal; the moments lower that metal by about 40 meV per Sc atom), hcp Hf and fcc Rh.", "Our list of phases has no other structure of this formula, so none was compared."], "structure": {"cell": {"a": 4.516, "c": 22.528}, "sites": [["Sc", "6c", 0, 0, 0.1282], ["Hf", "6c", 0, 0, 0.3785], ["Rh", "3a", 0, 0, 0], ["Rh", "6c", 0, 0, 0.255]], "relaxed_in": "r²SCAN", "before_relaxation": {"source": "a calculated one from the Alexandria database", "space_group": "R-3m", "cell": {"a": 4.544, "c": 22.513}, "sites": [["Sc", "6c", 0, 0, 0.1284], ["Hf", "6c", 0, 0, 0.3787], ["Rh", "3a", 0, 0, 0], ["Rh", "6c", 0, 0, 0.2548]]}}, "values": {"formation_energy_eV_per_atom": -0.863, "energy_above_hull_meV_per_atom": 25, "cohesive_energy_eV_per_atom": 6.16, "band_gap_eV": 0.0, "states_at_fermi_level_per_eV_per_atom": 0.38, "unenhanced_sommerfeld_coefficient_mJ_per_K2_per_mol_of_atoms": 0.89, "density_g_per_cm3": 9.46, "volume_Å3_per_atom": 18.95, "magnetic_order": "none", "formation_energy_with_spin_orbit_eV_per_atom": -0.866, "band_gap_with_spin_orbit_eV": 0.0, "states_at_fermi_level_with_spin_orbit_per_eV_per_atom": 0.38, "dimensions_of_bonding": 3, "is_polar": false, "nearest_neighbours_Å": {"Hf–Rh": 2.71, "Sc–Rh": 2.84}, "neighbours": {"Sc": "5 Rh (3 at 2.84, 1 at 2.86 and 1 at 2.89 Å), 3 Sc at 3.13 Å and 3 Hf at 3.21 Å", "Hf": "7 Rh (3 at 2.71, 1 at 2.78 and 3 at 2.80 Å), 3 Sc at 3.21 Å and 3 Hf at 3.31 Å", "Rh1": "6 Hf at 2.80 Å, 2 Sc at 2.89 Å and 6 Rh at 3.15 Å", "Rh2": "4 Hf (3 at 2.71 and 1 at 2.78 Å), 4 Sc (3 at 2.84 and 1 at 2.86 Å) and 3 Rh at 3.15 Å"}, "lowest_mixture_of_other_formulas": [{"formula": "ScRh", "space_group": "Pm-3m", "share_of_atoms": 0.571, "formation_energy_eV_per_atom": -1.075, "structure_is_from": "the Materials Project"}, {"formula": "Hf2Rh", "space_group": "I4/mmm", "share_of_atoms": 0.429, "formation_energy_eV_per_atom": -0.641, "structure_is_by_analogy": true}], "energy_above_that_mixture_meV_per_atom": 25}, "notes_on_the_results": {"notes": ["No lower state came from starting with parallel or opposed spins."]}, "run_times": {"relaxation_and_ground_state": ["The learned potential PET-MAD, first guess at the structure, which DFT may not use (7 atoms): 12 s on 4 vCPUs (AMD EPYC).", "r²SCAN single point, 9 runs: from 8 s (7 atoms, 256 k-points, light settings) to 35 s (14 atoms, 128 k-points, spin-polarised, light settings) on 4 vCPUs (AMD EPYC), summing to 2.6 min.", "r²SCAN single point, 2 runs (14 atoms, 128 k-points, spin-polarised, light settings): 14 to 19 s each on 16 vCPUs (AMD EPYC).", "r²SCAN relaxation (7 atoms, 256 k-points, 5 steps): 19 s on 4 vCPUs (AMD EPYC).", "r²SCAN single point with band energies (7 atoms, 392 k-points, bands at 180 k-points): 20 s on 4 vCPUs (AMD EPYC).", "r²SCAN single point with density of states (7 atoms, 196 k-points, 1,568-point k-mesh for the density of states): 16 s on 4 vCPUs (AMD EPYC).", "r²SCAN+SOC single point with density of states (7 atoms, 196 k-points, 1,568-point k-mesh for the density of states): 26 s on 16 vCPUs (AMD EPYC).", "Together these used 31 vCPU-minutes."]}}